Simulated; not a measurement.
{"formula": "Zr4CuC2", "space_group": "Cmcm", "property": "electric field gradients and quadrupole couplings", "method": {"name": "r²SCAN", "program": "dft", "known_error": "In our tests on 74 crystals, 83 quadrupole couplings of various elements lay typically 10% from the measured ones, and within 25% four times in five, though small ones can be far off."}, "notes": ["The gradients are for atoms at rest. Vzz is the tensor's principal value of largest size. A coupling is the size of eQVzz/h, for the isotope's tabulated quadrupole moment Q (Stone, IAEA, INDC(NDS)-0833, 2021). A site's number counts its element's sites in the structure's order."], "caution": "Some of these results are doubtful; see the notes after them.", "values": {"sites": {"Zr1": {"Vzz_1e21_V_per_m2": 12.0, "asymmetry": 0.08, "isotope": "91Zr", "quadrupole_coupling_size_MHz": 51.1, "highest_NQR_line_MHz": 15.3}, "Zr2": {"Vzz_1e21_V_per_m2": -8.66, "asymmetry": 0.09, "isotope": "91Zr", "quadrupole_coupling_size_MHz": 36.8, "highest_NQR_line_MHz": 11.0}, "Zr3": {"Vzz_1e21_V_per_m2": -1.32, "asymmetry": 0.42, "isotope": "91Zr", "quadrupole_coupling_size_MHz": 5.61, "highest_NQR_line_MHz": 1.63}, "Cu": {"Vzz_1e21_V_per_m2": -4.79, "asymmetry": 0.2, "Vzz_axis": "along c", "isotope": "63Cu", "quadrupole_coupling_size_MHz": 25.5, "highest_NQR_line_MHz": 12.8}, "C": {"Vzz_1e21_V_per_m2": -0.34, "asymmetry": 0.35}}}, "structure": {"cell": {"a": 3.384, "b": 11.214, "c": 11.868}, "sites": [["Zr", "4a", 0, 0, 0], ["Zr", "4c", 0, 0.4337, 0.25], ["Zr", "8f", 0, 0.2645, 0.6091], ["Cu", "4c", 0, 0.1131, 0.25], ["C", "8f", 0, 0.3636, 0.0599]], "relaxed_in": "r²SCAN", "starting_structure": "a calculated one from the Alexandria database"}, "ground_state": {"method": "r²SCAN", "program": "dft", "energy_above_hull_meV_per_atom": 36, "magnetic_order": "none"}, "notes_on_the_results": {"notes": ["By Löwdin's projections, Cu's d orbitals hold 9.61 electrons, and dxy + dx²−y² − (dxz + dyz)/2 − dz² is −0.01, with z along the axis of Vzz. These counts move charge from anions to cations, so they compare only between sites with like neighbours, and to about 0.03 electron. A positive imbalance makes Vzz more positive, but uneven p orbitals, which aren't counted, often outweigh it.", "At Zr1, Zr2, Zr3 and C, a coarser mesh of k-points may change the gradient by up to a quarter, or by 0.04 × 10²¹ V/m² where it is small."]}, "run_times": {"this_property": ["r²SCAN single point with electric field gradients, 2 runs (14 atoms): 11 s (450 k-points) and 24 s (900 k-points) on 16 vCPUs (AMD EPYC).", "r²SCAN single point (14 atoms, 450 k-points): 19 s on 16 vCPUs (AMD EPYC).", "Together these used 14 vCPU-minutes."]}}